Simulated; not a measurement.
{"formula": "AgCrO3F", "space_group": "C2/m", "property": "orbital make-up of the electronic states", "method": {"name": "r²SCAN, with Löwdin's projections of the states", "program": "our DFT code", "known_error": "In our tests on 61 crystals, our DFT code and VASP agreed within 0.05 eV on a centre and 1 point on a share nine times in ten, but another choice of orbitals often changes a share by 10 to 60% of itself, and typically moves a centre by 0.1 eV, or by 0.3 for an early metal's d and 0.7 for a metal's p."}, "notes": ["Our DFT code projects the states on free atoms' orbitals, made orthogonal by Löwdin's method, and our own script averages over energy, so counts and shares are approximate.", "A shell's centre is the mean energy of the middle 80% of its filled states, over all its element's atoms, and its marks are the means around their 10% and 90% points. Its count includes its share of the bonds, so a formally empty shell has one too.", "What a shell has below the lowest energy that is counted, as in the 2s bands of N, O and F, is left out, so its count can be short.", "Energies are from the valence-band top, and states are counted down to −12 eV. A shell may have gaps between its marks, so its centre is a mean and needn't be a level. Weight in a distant band can pull a mark far out, and the centre too.", "The shares of the highest filled and the lowest empty state are means over any states that are degenerate with them. Those within 0.3 eV can differ, since a flatter band nearby can outweigh that state.", "The rest of the states lies in shells that aren't named, such as most elements' outer s, or in no orbital, as between the atoms. Most metals' empty p shells aren't projected on, so their neighbours' counts and shares take in part of that weight.", "The remaining notes are on the crystal's structure and ground state.", "The gap in r²SCAN is typically 20 to 30% too narrow, by our tests."], "caution": "The crystal's structure or ground state is in some doubt; see the notes after the results.", "structure": {"cell": {"a": 9.501, "b": 7.634, "c": 4.923, "beta": 98.61}, "sites": [["Ag", "4g", 0, 0.2331, 0], ["Cr", "4i", 0.2873, 0, 0.39], ["O", "4i", 0.1197, 0, 0.2633], ["O", "8j", 0.1378, 0.3269, 0.7064], ["F", "4i", 0.3155, 0, 0.7504]], "relaxed_in": "r²SCAN", "starting_structure": "a calculated one from the Open Quantum Materials Database"}, "values": {"filled_shells": {"Ag 4d": {"electrons_per_atom": 9.8, "centre_eV": -1.37, "lower_mark_eV": -3.5, "upper_mark_eV": -0.4}, "Cr 3d": {"electrons_per_atom": 3.9, "centre_eV": -4.78, "lower_mark_eV": -5.8, "upper_mark_eV": -1.9}, "O 2p": {"electrons_per_atom": 4.6, "centre_eV": -3.41, "lower_mark_eV": -5.3, "upper_mark_eV": -1.1}, "F 2p": {"electrons_per_atom": 5.5, "centre_eV": -4.77, "lower_mark_eV": -5.9, "upper_mark_eV": -2.9}}, "shares_within_0.3_eV_of_the_valence_band_top_percent": {"Ag 4d": 59, "O 2p": 36, "Cr 3d": 2, "F 2p": 1, "the rest": 3}, "shares_within_0.3_eV_of_the_conduction_band_bottom_percent": {"Cr 3d": 53, "O 2p": 32, "F 2p": 3, "Ag 4d": 1, "the rest": 11}, "shares_of_the_highest_filled_state_percent": {"Ag 4d": 61, "O 2p": 34, "Cr 3d": 1, "F 2p": 1, "the rest": 3}, "shares_of_the_lowest_empty_state_percent": {"Cr 3d": 53, "O 2p": 33, "F 2p": 3, "Ag 4d": 1, "the rest": 11}}, "ground_state": {"method": "r²SCAN", "program": "our DFT code", "energy_above_hull_meV_per_atom": 18, "magnetic_order": "none"}, "notes_on_the_results": {"notes": ["The remaining notes are on the crystal's structure and ground state.", "The crystal's relaxation moved far from the starting structure."]}, "run_times": {"this_property": ["Our DFT code, r²SCAN single point with density of states (12 atoms, 5×5×5 k-mesh, 1,200-point k-mesh for the density of states): 22 s on 16 vCPUs (AMD EPYC)."]}}